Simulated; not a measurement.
{"material": "amorphous Ge₃₉Te₃₃Se₂₈", "family": "selector and phase-change alloys", "design": {"base": "Ge", "second": "Te", "second_percent": 33, "third": "Se", "third_percent": 28, "fourth": null, "fourth_percent": 0}, "nominal_atomic_percent": {"Ge": 39.0, "Se": 28.0, "Te": 33.0}, "method": "A learned potential (a NEP) cooled 6 melts of about 100 atoms (starting temperature 1200 K) at 0.7 K/ps, under 0.3 GPa, and another, PET-MAD, annealed them. r²SCAN+rVV10 then relaxed each glass's atoms and volume at 0 K. The melts were cooled under a load, which was chosen to bring six trial glasses near their measured densities. So fast a quench leaves more disorder than a real glass has, and the composition may really crystallise or unmix. VASP then calculated the cells in r²SCAN+rVV10 at one k-point, without spin. A learned potential proposes how the ions follow a strain or a field, and directions in which it slides are pinned. That can leave one cell's modulus a fifth too high. The moduli are Voigt's averages, an upper bound. Neighbours are counted within 0.4 Å of the sum of their covalent radii but not across four-membered rings, and their means are over the atoms. The mean bond length averages each kind of bond's median. The formation energy is from the elements' crystals and molecules, with no correction. The electrons' responses are plain r²SCAN's. The spectrum is of independent electrons on a finer mesh, with the empty bands raised by HSE06's shift. Tauc's line is fitted where α is 100,000 to 400,000 per cm. The index is at 1550 nm, from that spectrum alone. The index leaves out the defects' absorption, below the Tauc gap or under 0.25 eV in r²SCAN. A nearly gapless cell's index can be a fifth from the others'.", "check_against_measurements": {"summary": "Against measurements on chalcogenide films and glasses, this method's mean error, and its root-mean-square error in a change, were: density 3% low and 4% (32 cases, and 1 with no value); Young's modulus 14% low and 20% (32 cases); index 7% high and 11% (18 cases); dielectric constant κ 4% high and 24% (8 cases, and 2 with no value); Tauc gap 22% low and 29% (27 cases). Over amorphous materials of all sorts, they were 1% high and 2% for 50 bond lengths, and 1% high and 13% for 53 coordination numbers. Between like materials the Tauc gap did no better than predicting no change. There were too few cases to judge dielectric constant κ. No formation energy or thermal conductivity was compared.", "properties": {"density": {"bar": "met", "least_change_taken_as_resolved": "10%"}, "Young's modulus": {"bar": "missed, with an error in a change of 20%, against a bar of 13% and 44% for predicting no change", "least_change_taken_as_resolved": "22%"}, "refractive index": {"bar": "missed, with an error in a change of 11%, against a bar of 3.5% and 22% for predicting no change", "least_change_taken_as_resolved": "13%"}, "mean bond length": {"bar": "missed, with an error in a change of 2.7% among films, against a bar of 2% and 22% for predicting no change", "least_change_taken_as_resolved": "4%"}, "mean coordination number": {"bar": "missed, with an error in a change of 13% (15% among films), against a bar of 10% and 69% for predicting no change", "least_change_taken_as_resolved": "17%"}}, "failed": {"Tauc gap, between like materials": "an error in a change of 29%, against a bar of 9% and 24% for predicting no change"}}, "remarks": ["Tauc's line is fitted to the cells' mean r²SCAN spectrum of independent electrons, raised by that much, where α is 100,000 to 400,000 cm⁻¹."], "density_g_per_cm3": {"mean": 5.029, "standard_error": 0.031, "cells": 6}, "youngs_modulus_gpa": {"mean": 23.048, "standard_error": 0.986, "cells": 6}, "refractive_index": {"mean": 3.713, "standard_error": 0.051, "cells": 4}, "static_dielectric_constant": {"mean": 19.979, "standard_error": 0.637, "cells": 4}, "tauc_gap_ev": {"mean": 0.8, "standard_error": 0.068, "cells": 4}, "mean_coordination": {"mean": 2.777, "standard_error": 0.019, "cells": 6}, "mean_bond_length_angstrom": {"mean": 2.545, "standard_error": 0.006, "cells": 6}, "formation_energy_ev_per_atom": {"mean": -0.058, "standard_error": 0.003, "cells": 6}, "neighbours": {"Ge": {"Ge": {"number": 0.402, "median_distance_angstrom": 2.55}, "Se": {"number": 1.556, "median_distance_angstrom": 2.41}, "Te": {"number": 1.679, "median_distance_angstrom": 2.652}}, "Se": {"Ge": {"number": 2.167, "median_distance_angstrom": 2.41}}, "Te": {"Ge": {"number": 1.985, "median_distance_angstrom": 2.652}, "Te": {"number": 0.273, "median_distance_angstrom": 2.798}}}, "spectrum": {"note": "Near and below the gap it includes the defect states that so fast a quench leaves.", "photon_energy_ev": [0.3, 0.8, 1.3, 1.8, 2.3, 2.8, 3.3, 3.8], "epsilon_2": [0.0, 1.634, 3.767, 7.09, 9.242, 10.144, 10.816, 11.527]}, "notes_on_the_results": {"remarks": ["HSE06's highest filled and lowest empty levels at Γ, which may be a defect's, lie 0.83, 0.72, 0.90, 0.72 eV apart in the cells. It puts the six levels on each side of the gap 0.37 eV further apart, on average, than r²SCAN does.", "The cells' own indices are 3.715, 3.824, 3.745, 3.576, and those cells' mean density is 5.034 g/cm³.", "These cells' mean spectrum absorbs at the index's wavelength (α is about 20,000 cm⁻¹), so that figure is the real part."]}, "run_times": ["melt and quench on a learned NEP in LAMMPS, and an anneal on PET-MAD-S 1.6, 6 runs (100 atoms): 1,292 to 1,329 s each on 4 vCPUs (AMD EPYC).", "r²SCAN+rVV10 relaxation in VASP, 6 runs (100 atoms): 443 to 933 s each on 16 vCPUs (AMD EPYC, Intel Xeon).", "r²SCAN response to a field in VASP, 4 runs (100 atoms): 1,402 to 2,676 s each on 16 vCPUs (AMD EPYC, Intel Xeon).", "r²SCAN+rVV10 force constants in VASP, 4 runs (100 atoms): 388 to 772 s each on 16 vCPUs (AMD EPYC, Intel Xeon).", "r²SCAN+rVV10 elastic constants in VASP, 6 runs (100 atoms): 545 to 887 s each on 16 vCPUs (AMD EPYC, Intel Xeon).", "HSE06 levels in VASP, 4 runs (100 atoms): 149 to 230 s each on 16 vCPUs (AMD EPYC, Intel Xeon).", "r²SCAN optical spectrum in VASP, 4 runs (100 atoms): 334 to 633 s each on 16 vCPUs (AMD EPYC, Intel Xeon)."]}